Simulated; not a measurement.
{"material": "Ti₃Ga on ZnTe(001)", "family": "metallic compounds on III–V and II–VI semiconductors", "design": {"semiconductor": "ZnTe", "face": "(001)", "contact": "Ti3Ga"}, "name": "Ti₃Ga on ZnTe(001)", "semiconductor": "ZnTe", "semiconductor_face": "(001)", "contact": "Ti3Ga", "contact_structure": "relaxed from COD 1523233", "contact_space_group": "P6_3/mmc", "spin": "none, so any magnetic order is left out", "terminating_element": null, "segregated_element": null, "method": "Periodic cells of alternating semiconductor and contact, each with two interfaces and its own orientation of the contact, which takes the strain. The learned potential PET-MAD chose each cell's endings and arrangement. Our DFT code then relaxed all but the semiconductor's middle in r²SCAN (PAW, 480 eV). A barrier joins r²SCAN's Fermi level to the bulk's HSE06 band edges through the electrostatic potential in that middle, with spin–orbit coupling in the valence edge. It and the interface energy are means of the cell's two interfaces. The interface energy is against the bulk semiconductor and the strained contact, whose strain energy is the learned potential's, at the chemical potentials given, and against the pure element for any added atoms. A relaxation has settled once its forces are under 0.12 eV/Å and the next step promises under 0.03 eV, or once they are under 0.35 eV/Å and two steps have gained under 0.03 eV.", "check_against_measurements": {"summary": "This method failed its comparison with measurements on such contacts. Against 47 published barriers of cleanly laid contacts on III–V crystals, nearly all pure metals and two on an antimony-covered face, it was 0.30 eV off (root mean square), and 0.19 eV too low on average. The difference between two contacts on one crystal was 0.22 eV off, which is worse than the 0.17 eV of predicting none, though the difference between two semiconductors under one metal did beat that. These compounds, the ordered alloys and interface energies are unchecked. So these values are this method's, and aren't known to be a real contact's.", "properties": {}}, "notes": ["with one cell, the barrier is that of the arrangement found, and another search could give a different one", "every interface is clean and at 0 K; the search lets the outer 3 to 4 Å of each crystal mix, which for a reactive metal can take up most or all of the contact, as that may be only 11 Å thick", "the search is short and can miss the lowest arrangement, and the barriers have no image lowering or band bending", "the k-mesh is shifted to leave out the zone's centre, so states at a band's very edge aren't sampled; a negative barrier means that the Fermi level lies in the band, and its size is rough", "VASP supplied the band edges' small steps from the k-mesh to the true extrema, and the spin–orbit shift", "the comparison with measurements above has no II–VI crystal; in a separate one, electron barriers on ZnS, ZnTe and CdTe were nearly 0.4 eV too low"], "caution": "Some of these results are doubtful; see the notes after them.", "electron_barrier_eV": 1.32, "hole_barrier_eV": 0.64, "hse06_band_gap_eV": 1.96, "interface_energy_J_per_m2": 0.42, "values_are": "means over the cells", "cells_without_a_result": 0, "barrier_standard_error_eV": 0.29, "barrier_standard_error_is": "from the difference between a cell's two interfaces", "chemical_potentials_against_the_elements_eV": {"Zn": -0.57, "Te": -0.57, "Ti": -0.24, "Ga": -0.72}, "cells": [{"contact_face": "(11-20)", "contact_strains_percent": [4.6, -1.8], "area_angstrom2": 93.5, "formula": "Ga16Te42Ti56Zn35", "electron_barrier_eV": 1.32, "hole_barrier_eV": 0.64, "interface_energy_J_per_m2": 0.42, "rough_electron_barriers_at_the_semiconductors_upper_and_lower_faces_from_the_field_in_its_middle_eV": [1.61, 1.03], "depth_of_the_deepest_atom_whose_bonding_differs_from_the_bulks_angstrom": 4.6, "k_mesh": [4, 4, 1], "largest_force_eV_per_angstrom": 0.073, "relaxation_settled": true, "thickest_mixed_layer_angstrom": 0.0, "contact_atoms": 72, "contact_atoms_over_3.6_angstrom_from_the_semiconductors": 43, "structure_from_the_learned_potential": {"lattice_angstrom": [[4.324, 8.647, 0.0], [-8.647, 4.324, 0.0], [1.489, -3.853, 37.077]], "species": ["Ti", "Ti", "Ti", "Ti", "Ti", "Ti", "Ti", "Ti", "Ga", "Ga", "Ga", "Ga", "Ti", "Ti", "Ti", "Ti", "Ti", "Ti", "Ti", "Ti", "Ti", "Ti", "Ti", "Ti", "Zn", "Te", "Te", "Te", "Te", "Te", "Te", "Zn", "Zn", "Zn", "Zn", "Te", "Te", "Te", "Te", "Te", "Zn", "Zn", "Zn", "Zn", "Zn", "Te", "Te", "Te", "Te", "Te", "Zn", "Zn", "Zn", "Zn", "Zn", "Te", "Te", "Te", "Te", "Te", "Zn", "Zn", "Zn", "Zn", "Zn", "Te", "Te", "Te", "Te", "Te", "Zn", "Zn", "Zn", "Zn", "Zn", "Te", "Te", "Te", "Te", "Te", "Zn", "Zn", "Zn", "Zn", "Zn", "Te", "Te", "Te", "Te", "Te", "Zn", "Zn", "Zn", "Te", "Te", "Te", "Te", "Te", "Te", "Zn", "Zn", "Ti", "Ti", "Ti", "Ti", "Ti", "Ti", "Ti", "Ti", "Ti", "Ti", "Ga", "Ti", "Ti", "Ga", "Ga", "Ga", "Ti", "Ti", "Ti", "Ti", "Ti", "Ti", "Ti", "Ti", "Ti", "Ti", "Ti", "Ti", "Ga", "Ga", "Ga", "Ga", "Ti", "Ti", "Ti", "Ti", "Ti", "Ti", "Ti", "Ti", "Ti", "Ti", "Ti", "Ti", "Ga", "Ga", "Ga", "Ga"], "cartesian_positions_angstrom": [[0.331, 7.762, -15.033], [0.757, 4.847, -15.03], [-1.873, 3.45, -15.035], [2.953, 9.15, -15.004], [-6.144, 5.59, -14.962], [-1.375, 11.316, -14.848], [-4.006, 9.92, -14.858], [-3.545, 6.988, -14.848], [-5.754, 8.079, -13.716], [-1.797, 8.813, -13.621], [-3.556, 12.403, -13.565], [-3.946, 4.501, -13.539], [0.357, 2.374, -13.527], [0.818, 10.144, -13.518], [-1.235, 5.914, -13.518], [2.328, 6.765, -13.51], [-6.105, 5.634, -12.246], [-1.807, 3.441, -12.172], [-4.282, 9.883, -12.097], [3.09, 9.146, -12.081], [-1.459, 11.126, -12.036], [-3.32, 7.03, -12.063], [1.085, 4.773, -11.959], [-0.036, 7.938, -11.732], [0.364, 2.325, -10.826], [-3.362, 1.745, -10.664], [-1.256, 5.618, -10.632], [2.373, 6.949, -10.599], [-5.562, 7.79, -10.454], [-2.253, 9.014, -10.197], [-6.612, 4.179, -9.934], [-4.206, 8.59, -8.321], [-0.228, 8.56, -8.288], [-8.515, 4.36, -8.082], [-4.78, 4.312, -8.127], [-0.008, 10.772, -6.869], [-4.28, 6.468, -6.844], [-4.344, 10.734, -6.874], [-0.028, 2.321, -7.022], [0.001, 6.388, -6.939], [2.162, 6.486, -5.35], [-2.162, 2.162, -5.35], [-2.162, 6.486, -5.35], [-2.162, 10.809, -5.35], [-6.486, 6.486, -5.35], [2.162, 8.647, -3.822], [-2.162, 4.324, -3.822], [-2.162, 8.647, -3.822], [-6.486, 4.324, -3.822], [-6.486, 8.647, -3.822], [-4.324, 8.647, -2.293], [0.0, 0.0, -2.293], [0.0, 4.324, -2.293], [0.0, 8.647, -2.293], [-4.324, 4.324, -2.293], [-4.324, 10.809, -0.764], [0.0, 2.162, -0.764], [0.0, 6.486, -0.764], [0.0, 10.809, -0.764], [-4.324, 6.486, -0.764], [-2.162, 6.486, 0.764], [-2.162, 10.809, 0.764], [-6.486, 6.486, 0.764], [2.162, 6.486, 0.764], [-2.162, 2.162, 0.764], [-2.162, 8.647, 2.293], [-6.486, 4.324, 2.293], [-6.486, 8.647, 2.293], [2.162, 8.647, 2.293], [-2.162, 4.324, 2.293], [0.0, 4.324, 3.822], [0.0, 8.647, 3.822], [-4.324, 4.324, 3.822], [-4.324, 8.647, 3.822], [-8.647, 4.324, 3.822], [0.0, 6.486, 5.35], [0.0, 10.809, 5.35], [-4.324, 6.486, 5.35], [-4.324, 10.809, 5.35], [0.0, 2.162, 5.35], [-6.485, 6.334, 6.823], [2.153, 6.659, 6.819], [-2.168, 2.198, 6.861], [-2.144, 6.479, 6.98], [-2.143, 10.771, 6.969], [2.046, 4.333, 8.203], [1.966, 8.724, 8.406], [-6.226, 4.315, 8.466], [-2.386, 4.28, 8.457], [-2.006, 8.62, 8.634], [-8.616, 4.397, 9.246], [-4.39, 8.698, 9.469], [-0.119, 4.047, 9.554], [-4.628, 11.006, 11.113], [0.424, 1.866, 11.605], [-4.849, 7.462, 11.821], [-0.536, 5.305, 12.0], [-4.151, 3.973, 12.085], [1.523, 9.173, 12.13], [-1.965, 8.728, 12.237], [-2.397, 11.32, 12.39], [-1.761, 2.92, 13.164], [-2.845, 6.215, 13.332], [3.955, 8.364, 13.387], [1.569, 3.893, 13.429], [-6.176, 5.392, 13.444], [-4.314, 9.596, 13.58], [0.126, 7.383, 13.619], [-0.366, 10.368, 13.713], [-0.55, 4.967, 14.909], [-4.064, 4.227, 14.958], [2.225, 6.38, 14.981], [1.815, 9.34, 14.982], [-2.072, 8.492, 14.956], [-2.531, 11.505, 14.989], [0.053, 2.083, 15.017], [-4.659, 7.144, 15.101], [1.782, 3.911, 16.242], [-6.394, 5.317, 16.276], [3.956, 8.235, 16.274], [-4.244, 9.624, 16.354], [0.116, 7.46, 16.45], [-2.504, 6.078, 16.442], [-2.085, 3.149, 16.436], [-0.411, 10.431, 16.477], [2.251, 6.391, 17.849], [0.075, 2.064, 17.838], [-4.676, 7.146, 17.88], [-2.538, 11.495, 17.839], [-2.125, 8.568, 17.825], [-4.285, 4.274, 17.79], [-0.299, 4.957, 17.785], [1.853, 9.296, 17.814], [0.083, 7.474, 19.204], [-2.088, 3.152, 19.196], [-2.492, 6.064, 19.201], [-0.357, 10.393, 19.184], [-4.237, 9.637, 19.318], [-6.42, 5.322, 19.294], [1.826, 3.898, 19.283], [3.978, 8.224, 19.291], [-2.062, 8.536, 20.654], [-4.234, 4.23, 20.598], [-0.339, 4.987, 20.643], [1.823, 9.303, 20.643], [2.208, 6.405, 20.703], [0.039, 2.1, 20.699], [-4.621, 7.119, 20.712], [-2.467, 11.462, 20.678]]}, "structure_relaxed_in_r2scan": {"lattice_angstrom": [[4.324, 8.647, 0.0], [-8.647, 4.324, 0.0], [1.583, -3.905, 37.051]], "species": ["Ti", "Ti", "Ti", "Ti", "Ti", "Ti", "Ti", "Ti", "Ga", "Ga", "Ga", "Ga", "Ti", "Ti", "Ti", "Ti", "Ti", "Ti", "Ti", "Ti", "Ti", "Ti", "Ti", "Ti", "Zn", "Te", "Te", "Te", "Te", "Te", "Te", "Zn", "Zn", "Zn", "Zn", "Te", "Te", "Te", "Te", "Te", "Zn", "Zn", "Zn", "Zn", "Zn", "Te", "Te", "Te", "Te", "Te", "Zn", "Zn", "Zn", "Zn", "Zn", "Te", "Te", "Te", "Te", "Te", "Zn", "Zn", "Zn", "Zn", "Zn", "Te", "Te", "Te", "Te", "Te", "Zn", "Zn", "Zn", "Zn", "Zn", "Te", "Te", "Te", "Te", "Te", "Zn", "Zn", "Zn", "Zn", "Zn", "Te", "Te", "Te", "Te", "Te", "Zn", "Zn", "Zn", "Te", "Te", "Te", "Te", "Te", "Te", "Zn", "Zn", "Ti", "Ti", "Ti", "Ti", "Ti", "Ti", "Ti", "Ti", "Ti", "Ti", "Ga", "Ti", "Ti", "Ga", "Ga", "Ga", "Ti", "Ti", "Ti", "Ti", "Ti", "Ti", "Ti", "Ti", "Ti", "Ti", "Ti", "Ti", "Ga", "Ga", "Ga", "Ga", "Ti", "Ti", "Ti", "Ti", "Ti", "Ti", "Ti", "Ti", "Ti", "Ti", "Ti", "Ti", "Ga", "Ga", "Ga", "Ga"], "cartesian_positions_angstrom": [[0.309, 7.792, -15.068], [0.662, 4.867, -14.995], [-1.99, 3.525, -15.057], [2.897, 9.22, -14.972], [-6.236, 5.628, -14.972], [-1.395, 11.351, -14.826], [-4.044, 9.941, -14.85], [-3.583, 7.036, -14.803], [-5.809, 8.111, -13.681], [-1.804, 8.853, -13.593], [-3.596, 12.397, -13.524], [-4.007, 4.548, -13.492], [0.321, 2.379, -13.514], [0.787, 10.179, -13.524], [-1.241, 6.029, -13.48], [2.265, 6.773, -13.536], [-6.168, 5.613, -12.239], [-1.785, 3.505, -12.302], [-4.361, 9.953, -12.103], [3.123, 9.111, -12.054], [-1.451, 11.217, -12.024], [-3.318, 7.048, -12.006], [1.049, 4.805, -11.925], [-0.081, 8.026, -11.588], [0.338, 2.366, -10.879], [-3.298, 1.829, -10.697], [-1.273, 5.652, -10.605], [2.334, 6.981, -10.558], [-5.589, 7.794, -10.484], [-2.34, 9.114, -10.283], [-6.522, 4.199, -9.864], [-4.166, 8.57, -8.349], [-0.044, 8.305, -8.648], [-8.398, 4.348, -8.009], [-4.694, 4.221, -8.034], [-0.004, 10.608, -6.911], [-4.276, 6.455, -6.837], [-4.35, 10.709, -6.866], [-0.012, 2.323, -7.004], [0.005, 6.35, -6.892], [2.162, 6.486, -5.35], [-2.162, 2.162, -5.35], [-2.162, 6.486, -5.35], [-2.162, 10.809, -5.35], [-6.486, 6.486, -5.35], [2.162, 8.647, -3.822], [-2.162, 4.324, -3.822], [-2.162, 8.647, -3.822], [-6.486, 4.324, -3.822], [-6.486, 8.647, -3.822], [-4.324, 8.647, -2.293], [0.0, 0.0, -2.293], [0.0, 4.324, -2.293], [0.0, 8.647, -2.293], [-4.324, 4.324, -2.293], [-4.324, 10.809, -0.764], [0.0, 2.162, -0.764], [0.0, 6.486, -0.764], [0.0, 10.809, -0.764], [-4.324, 6.486, -0.764], [-2.162, 6.486, 0.764], [-2.162, 10.809, 0.764], [-6.486, 6.486, 0.764], [2.162, 6.486, 0.764], [-2.162, 2.162, 0.764], [-2.162, 8.647, 2.293], [-6.486, 4.324, 2.293], [-6.486, 8.647, 2.293], [2.162, 8.647, 2.293], [-2.162, 4.324, 2.293], [0.0, 4.324, 3.822], [0.0, 8.647, 3.822], [-4.324, 4.324, 3.822], [-4.324, 8.647, 3.822], [-8.647, 4.324, 3.822], [0.0, 6.486, 5.35], [0.0, 10.809, 5.35], [-4.324, 6.486, 5.35], [-4.324, 10.809, 5.35], [0.0, 2.162, 5.35], [-6.489, 6.313, 6.814], [2.162, 6.677, 6.819], [-2.161, 2.196, 6.867], [-2.154, 6.494, 6.966], [-2.155, 10.778, 6.963], [2.074, 4.327, 8.182], [1.973, 8.727, 8.422], [-6.226, 4.317, 8.451], [-2.408, 4.293, 8.443], [-2.015, 8.625, 8.601], [-8.606, 4.377, 9.259], [-4.383, 8.72, 9.502], [-0.12, 4.232, 9.474], [-4.59, 11.0, 11.106], [0.446, 1.804, 11.702], [-4.873, 7.512, 11.897], [-0.549, 5.306, 12.01], [-4.17, 3.957, 12.071], [1.517, 9.143, 12.136], [-1.952, 8.733, 12.307], [-2.373, 11.332, 12.41], [-1.769, 2.896, 13.166], [-2.845, 6.234, 13.336], [3.904, 8.307, 13.444], [1.516, 3.949, 13.434], [-6.152, 5.365, 13.485], [-4.286, 9.65, 13.643], [0.085, 7.396, 13.674], [-0.353, 10.374, 13.758], [-0.584, 4.94, 14.919], [-4.052, 4.253, 14.972], [2.201, 6.374, 14.961], [1.83, 9.359, 15.023], [-2.075, 8.506, 15.008], [-2.497, 11.519, 15.014], [0.026, 2.087, 15.033], [-4.645, 7.154, 15.102], [1.774, 3.908, 16.226], [-6.398, 5.33, 16.291], [3.939, 8.238, 16.278], [-4.214, 9.644, 16.388], [0.132, 7.463, 16.5], [-2.467, 6.086, 16.461], [-2.114, 3.143, 16.475], [-0.415, 10.422, 16.514], [2.255, 6.394, 17.851], [0.058, 2.076, 17.831], [-4.642, 7.128, 17.865], [-2.528, 11.512, 17.858], [-2.114, 8.564, 17.848], [-4.282, 4.276, 17.803], [-0.291, 4.947, 17.796], [1.856, 9.297, 17.824], [0.077, 7.472, 19.209], [-2.077, 3.161, 19.23], [-2.477, 6.051, 19.205], [-0.348, 10.398, 19.181], [-4.223, 9.622, 19.336], [-6.408, 5.325, 19.307], [1.843, 3.892, 19.244], [4.007, 8.222, 19.289], [-2.049, 8.514, 20.678], [-4.233, 4.245, 20.618], [-0.284, 4.957, 20.657], [1.836, 9.296, 20.633], [2.238, 6.395, 20.686], [0.064, 2.102, 20.694], [-4.592, 7.107, 20.695], [-2.455, 11.452, 20.674]]}}], "notes_on_the_results": {"notes": ["in cell 1 the two interfaces together are rich in the semiconductor's anions, as the search could choose among a face's endings and add atoms; a real contact with fewer to draw on could have another barrier", "the chemical potentials given are in the middle of the range that the two crystals allow; the search could add or remove atoms at those, as if from a reservoir, and the interface energy includes what that gained; had the two crystals been their only source, with pure elements left over, the same cells would give about 0.9 J/m², or less if those elements reacted in turn", "the calculated gap is 0.2 to 0.4 eV narrower than the measured one"]}, "run_times": ["structure search with the learned potential PET-MAD (149 atoms): 1,071 s on 16 vCPUs (AMD EPYC).", "r²SCAN relaxation in our DFT code (149 atoms): 245 s on 16 vCPUs (AMD EPYC).", "r²SCAN single point in our DFT code (149 atoms): 517 s on 60 vCPUs (AMD EPYC)."]}